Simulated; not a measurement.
{"formula": "Cu2ZnSi", "space_group": "R-3m", "property": "plasma frequency and Fermi velocity", "method": {"name": "r²SCAN", "program": "The DFT code and BoltzTraP2 26.3.1", "known_error": "In our tests on 28 metals, its plasma frequencies missed the measured ones by 13% in the median and were mostly too high, most of all in the magnets Fe and FeSn, at 1.7 and 2.6 times the measured."}, "notes": ["BoltzTraP2 interpolated the bands from 1064 irreducible k-points. The sums over the Fermi surface are at 300 K, without spin–orbit coupling. The plasma frequency is Drude's, unscreened. All electrons are taken to have one mean free path λ, which isn't calculated. Correlations that make electrons heavier are left out."], "values": {"plasma_frequency_eV": 6.53, "rms_fermi_velocity_1e5_m_per_s": 9.1, "resistivity_times_mean_free_path_1e-16_ohm_m2": 11.1, "lowest_plasma_frequency_eV": 6.07, "highest_plasma_frequency_eV": 6.75, "resistivity_times_mean_free_path_along_best_axis_1e-16_ohm_m2": 10.5, "resistivity_times_mean_free_path_along_worst_axis_1e-16_ohm_m2": 12.7}, "structure": {"cell": {"a": 2.664, "c": 24.227}, "sites": [["Cu", "6c", 0, 0, 0.247], ["Zn", "3a", 0, 0, 0], ["Si", "3b", 0, 0, 0.5]], "relaxed_in": "r²SCAN", "starting_structure": "a calculated one from the Alexandria database"}, "ground_state": {"method": "r²SCAN", "program": "dft", "energy_above_hull_meV_per_atom": 124, "magnetic_order": "none"}, "notes_on_the_results": {"notes": ["The plasma frequency is 6.75 eV in the ab plane and 6.07 along c, with a root mean square of 6.53. On their own k-mesh, these sums have 0.24 states per eV and atom at the Fermi level.", "The resistivity times λ is 10.5 × 10⁻¹⁶ Ω m² in the ab plane and 12.7 along c, with a harmonic mean of 11.1."]}, "run_times": {"this_property": ["r²SCAN single point with band energies, 5 runs (4 atoms, 1,024 k-points): from 8 s (bands at 160 k-points) to 13 s (bands at 1,064 k-points) on 4 vCPUs (AMD EPYC), summing to 54 s.", "BoltzTraP2, band interpolation and Boltzmann transport, 3 runs (4 atoms, 2 bands): from 6 s (160 irreducible k-points) to 8 s (1,064 irreducible k-points) on 4 vCPUs (AMD EPYC), summing to 20 s.", "Together these used 4.9 vCPU-minutes."]}}